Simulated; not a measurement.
{"formula": "Mn2HfGe4O12", "space_group": "P4/nbm", "property": "Bader charges", "method": {"name": "r²SCAN+U (U = 1.7 eV on Mn), with Bader's analysis of the density", "program": "our DFT code", "known_error": "In our tests on over 100 crystals, our DFT code's and VASP's mean charges of an element differed by 0.01 e in the median, and by about 0.3 e at most, in perchlorates, where our DFT code's match a calculation with all the electrons."}, "notes": ["A Bader charge is not an oxidation state: in a salt it's usually smaller, and in an alloy it also counts how the atoms share the space.", "Our own script averages the atoms' charges, and gives any maximum of the density on a bond between two like atoms of a non-metal or metalloid to those atoms.", "The values leave out spin–orbit coupling.", "The remaining notes are on the crystal's structure and ground state.", "In our tests on oxides of divalent Mn or Ni, the gap in r²SCAN with a U was mostly too narrow, by up to 1.8 eV.", "r²SCAN+U can choose the wrong magnetic order, or give one to a crystal that really has none."], "values": {"mean_charges_e": {"Mn": 1.58, "Hf": 2.81, "Ge": 2.5, "O": -1.33}, "mean_basin_volumes_Å3": {"Mn": 10.6, "Hf": 9.7, "Ge": 7.3, "O": 13.8}}, "structure": {"origin_choice": 2, "cell": {"a": 9.665, "c": 4.861}, "sites": [["Mn", "4e", 0, 0, 0], ["Hf", "2a", 0.25, 0.25, 0], ["Ge", "8l", 0.5156, 0.25, 0.5], ["O", "8m", 0.126, 0.874, 0.337], ["O", "16n", 0.074, 0.1687, 0.2365]], "relaxed_in": "r²SCAN+U (U = 1.7 eV on Mn)", "starting_structure": "a guess, made by putting other elements into another crystal's structure, and relaxing or resizing it with learned potentials"}, "ground_state": {"method": "r²SCAN+U", "program": "our DFT code", "energy_above_hull_meV_per_atom": 0, "magnetic_order": "antiferromagnetic"}, "run_times": {"this_property": ["Our DFT code, r²SCAN+U single point with Bader charges (38 atoms, 80 k-points, spin-polarised): 1.9 min on 16 vCPUs (Intel Xeon)."]}}